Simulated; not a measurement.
{"step": "MoO(OH)Br2* + H* → MoOBr2* + H2O*", "face": "Mo(111)", "about": "Part of a network of reactions for the thermal atomic layer deposition of Mo on itself. The slab was cut from the crystal at rev-vdW-DF2's lattice (a = 3.149 Å), and is 9.7 Å thick, with its lowest 50% of atoms held. In rev-vdW-DF2 its surface energy is 8% above that of the lowest face that was tried, (110). In rev-vdW-DF2's tests of this slab with Cl, CO and an adatom, a finer k-mesh than the energies' moved an energy of adsorption by up to 0.03 eV (1.5%), a wider cell (where the site was the same) by 0.010 eV (0.6%), and more held layers by 0.06 eV (3.7%), where the percentages are of those energies' mean size.", "method": "Plane-wave PAW DFT in our DFT code. rev-vdW-DF2 made the structures and vibrations, from starts that learned potentials proposed, and r²SCAN+rVV10, optB88-vdW and RPBE are single points on those structures. optB88-vdW is close kin to rev-vdW-DF2, so their agreement shows little, and RPBE has no dispersion, so it binds large fragments too weakly. A star marks what is adsorbed. Each fragment is alone in its cell on a clean face, where a film that grows is crowded and rough. Energies are electronic, with no zero-point energy unless they say so. The slab is Mo84, with its lowest 42 atoms held, in a cell of 1.20 nm² by 25 Å, with a dipole correction. Its k-mesh is 2×2 shifted for structures and 3×3 shifted for energies, which are extrapolated from a Gaussian smearing of 0.2 eV. Each energy had a search for lower electronic states. rev-vdW-DF2's also tested for a magnet, and the other methods have spin only where it found one. Wavenumbers are with the slab held still, so by the reduced mass the stretch of a bond to one of its atoms is too low, by up to about half where that atom is much the lighter. Reactants and products are each at their lowest found, and apart, from runs that aren't among those timed here. Atoms count as bonded within 1.22 times the sum of their covalent radii plus 0.1 Å, and hollows of different stacking aren't told apart.", "search": "The learned potential PET-MAD began 36 scans and 80 guesses with the bonds half made, and refined the lowest. Another learned potential climbed from 32 copies of the lowest tops. A second search began from a low pose of MoO(OH)Br2* that DFT had relaxed. DFT tried 4 of the lowest paths, and a lower one may exist. Moves between sites and conformers are taken to be faster than the step. One calculator jumped between all these structures, which is the likely cause of any warning on its trajectory's energy.", "known_errors": ["Against 15 barriers of small molecules on Ru, Rh, Ir and NiAl, derived from measurements (three are those of functionals that match molecular beams, one of them RPBE), the mean absolute error was 0.41 eV (46% of the mean size) in rev-vdW-DF2, 0.50 (55%) in r²SCAN+rVV10, 0.35 (39%) in optB88-vdW and 0.16 (18%) in RPBE. On average rev-vdW-DF2 put the 7 from the gas 0.56 eV (77%) too low, the 5 splittings on the surface 0.29 eV (31%) too low and the 3 recombinations 0.28 eV (22%) too high. In rev-vdW-DF2, 29 differences between them of over 0.2 eV (0.87 on average) were 58% off, and 86% had the right sign. So rev-vdW-DF2 missed our pass mark (0.2 eV and 25%, with differences under 50% off and 85% right in sign). RPBE met it. Trends between faces are barely tested. No measured case had a halogen, a precursor or a large ligand, or was on Mo or a silicide.", "In all 26 whole reactions that were checked against tabulated enthalpies (of metal halides, carbonyls and RuO₄), all four methods put the way from the gaseous precursor to the film too far uphill, by a mean 1.6 to 1.9 eV a molecule (47% to 57% of the mean size). Their spread doesn't show this error, and how it's shared among the steps is unknown.", "A random 162 steps were searched again on PET-MAD alone, about three times as hard and from another seed. In rev-vdW-DF2 its top was over 0.1 eV lower (about 14% of a typical barrier) in 24, and that much higher in 11. Only 10 of the lower ones were converged saddles that lead to the products, and those were at most 0.5 eV lower.", "As a test of the program alone, VASP made r²SCAN+rVV10 single points on the same structures for 1099 steps of smaller fragments without spin. Its barriers differed from our DFT code's by a mean 0.004 eV (0.6% of their mean size), and by at most 0.03."], "outcome": "The top is a saddle that was converged on DFT's forces, with a negative curvature along its mode. DFT relaxations from its two sides gave the structures before and after it. Those could stop at 0.05 eV/Å, so either may be a shelf and no true minimum. It's the highest point of a path of several stages, not all of which DFT followed. The reactants are still whole on both sides of this saddle, so it only changes how they're bound. ", "reaction_energy_eV": {"rev-vdW-DF2": 0.79, "r²SCAN+rVV10": 0.96, "optB88-vdW": 0.78, "RPBE": 0.36, "range": "0.60 eV, 83% of their mean size (0.18 eV without RPBE)", "signs": "agree"}, "in_rev-vdW-DF2": {"apart": {"MoO(OH)Br2*": "Mo to 7 Mo; Br to 2 Mo (×2); O to 2 Mo; O to 1 Mo", "H*": "H to 2 Mo", "MoOBr2*": "Mo to 7 Mo; Br to 1 Mo (×2); O to 2 Mo", "H2O*": "O to 1 Mo"}, "along_the_path": {"before": {"eV_against_the_top_on_the_structures_mesh": -0.12, "parting_Mo1–O4_Å": 2.18, "forming_O4–H7_Å": 2.51, "bonded": "Mo to 7 Mo; Br to 2 Mo (×2); O to 2 Mo; O to 1 Mo; H to 4 Mo"}, "top": {"eV_against_the_top_on_the_structures_mesh": 0.0, "parting_Mo1–O4_Å": 2.2, "forming_O4–H7_Å": 2.21, "bonded": "Mo to 7 Mo; Br to 2 Mo (×2); O to 2 Mo; O to 1 Mo; H to 3 Mo"}, "after": {"eV_against_the_top_on_the_structures_mesh": -0.6, "parting_Mo1–O4_Å": 2.19, "forming_O4–H7_Å": 2.34, "bonded": "Mo to 6 Mo; Br to 2 Mo (×2); O to 1 Mo (×2); H to 3 Mo"}}, "at_the_top": {"bonds_to_the_slab_Å": {"Mo1–Mo(s)": [2.63, 2.76, 2.77, 2.97, 3.19, 3.21, 3.22], "Br2–Mo(s)": [2.71, 2.74], "Br3–Mo(s)": [2.68, 2.69], "O4–Mo(s)": [2.15, 2.44], "O6–Mo(s)": [1.87], "H7–Mo(s)": [1.77, 1.79, 1.9]}, "own_bonds_Å": {"Mo1–Br2": 2.72, "Mo1–Br3": 2.71, "Mo1–O4": 2.2, "O4–H5": 0.97, "Mo1–O6": 1.99}, "bader_charge_e": -2.14, "bader_charges_e": {"Mo1": 0.93, "Br2": -0.54, "Br3": -0.49, "O4": -1.19, "H5": 0.57, "O6": -0.99, "H7": -0.43}, "work_function_eV": {"clean": 4.27, "with_it": 4.18}, "d_band_centre_of_the_bonded_atoms_when_clean_eV": -0.17, "largest_move_of_a_slab_atom_Å": 0.35, "structure_Å": "Mo1 0.00 0.00 1.08; Br2 -2.40 0.88 1.99; Br3 0.96 2.40 1.91; O4 -0.39 -2.12 1.50; H5 -0.07 -2.51 2.34; O6 1.75 -0.55 1.86; H7 -0.70 -1.38 -0.56; Mo(s) -0.05 -0.04 -1.55; Mo(s) -2.70 0.35 -0.64; Mo(s) 0.75 -2.61 -0.60; Mo(s) 1.58 1.83 -0.64; Mo(s) -1.04 2.37 0.13; Mo(s) 2.53 -0.68 0.16; Mo(s) -2.06 -2.27 0.15"}}, "run_times": ["a search for a fragment's poses with the learned potential PET-MAD (90 atoms): 918 s on 16 vCPUs (Intel Xeon).", "a search for a step's saddles with the learned potential PET-MAD, 3 runs (91 atoms): 1,124 to 2,774 s each on 16 vCPUs (AMD EPYC, Intel Xeon).", "rev-vdW-DF2 search for a saddle and its ends in our DFT code, with the learned potential PET-MAD choosing the steps, 2 runs (91 atoms): 4,916 to 17,799 s each on 16 vCPUs (AMD EPYC, Intel Xeon).", "rev-vdW-DF2 relaxation of a slab in our DFT code (84 atoms): 71 s on 16 vCPUs (Intel Xeon).", "rev-vdW-DF2 single point on a slab in our DFT code, with a search for lower electronic states, 3 runs (84 to 91 atoms): 55 to 929 s each on 16 vCPUs (AMD EPYC, Intel Xeon).", "r²SCAN+rVV10 single point on a slab in our DFT code, with a search for lower electronic states, 2 runs (84 to 91 atoms): 183 to 395 s each on 16 vCPUs (AMD EPYC).", "optB88-vdW single point on a slab in our DFT code, with a search for lower electronic states, 2 runs (84 to 91 atoms): 81 to 280 s each on 16 vCPUs (Intel Xeon).", "RPBE single point on a slab in our DFT code, with a search for lower electronic states, 2 runs (84 to 91 atoms): 94 to 168 s each on 16 vCPUs (Intel Xeon).", "searches for saddles and their ends with a learned potential, and not DFT (91 atoms): 32 s on one shared H100.", "rev-vdW-DF2 force constants of an adsorbate by finite differences in our DFT code, 2 runs (91 atoms): 513 to 519 s each on 16 vCPUs (AMD EPYC)."]}